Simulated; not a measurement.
{"formula": "Ba4Nb3O12", "space_group": "P6_3mc", "property": "shifts of the vibrations at Γ with pressure", "method": {"name": "harmonic modes at Γ, from force constants by displacements in r²SCAN, in cells with 2% less and more volume, with the shape and atoms relaxed, in the same magnetic order", "program": "The DFT code, with our own scripts for the modes and their slopes", "known_error": "In our only test on a metal, Sb, the slope was nearly twice the measured one, while in 14 insulators without moments, half of 62 measured slopes, all under 10 cm⁻¹ per GPa, were met within 0.4."}, "notes": ["A Grüneisen parameter is −d ln ν/d ln V, and a slope is that times the frequency over the bulk modulus, both at zero pressure and 0 K.", "A line whose frequency is imaginary or zero is given no shift.", "Under 50 cm⁻¹ neither a Grüneisen parameter nor a slope counts as a value, since a small error in the forces can change them much.", "In our tests, two codes' Grüneisen parameters differed by up to 0.15 for lines above 170 cm⁻¹, and mostly by up to 0.4 for those from 90 to 150, and none under 90 was compared. For a line near 90 cm⁻¹ that pressure softens fast, they were −5.9 and −4.4.", "In our tests on 20 non-magnetic metals in r²SCAN, 1.5 times the k-points along each axis changed the highest line's Grüneisen parameter by 3% or less in 18, and by 10 and 14% in the other two.", "A negative frequency is an imaginary one.", "The k-points can move a metal's low modes far: in our tests a denser mesh raised one by half in one metal, and made a large imaginary one real in another.", "The remaining notes are on the crystal's structure and ground state.", "r²SCAN can give a metal moments that are too large, or that the real one lacks, and can choose the wrong order."], "caution": "Some of these results are doubtful; see the notes after them.", "structure": {"cell": {"a": 5.837, "c": 19.18}, "sites": [["Ba", "2a", 0, 0, 0], ["Ba", "2b", "1/3", "2/3", 0.137], ["Ba", "2b", "1/3", "2/3", 0.362], ["Ba", "2b", "1/3", "2/3", 0.7364], ["Nb", "2a", 0, 0, 0.295], ["Nb", "2b", "1/3", "2/3", 0.5569], ["Nb", "2b", "1/3", "2/3", 0.9284], ["O", "6c", 0.1632, 0.8368, 0.2509], ["O", "6c", 0.1701, 0.8299, 0.8689], ["O", "6c", 0.1765, 0.8235, 0.6073], ["O", "6c", 0.4974, 0.5026, 0.9859]], "relaxed_in": "r²SCAN", "starting_structure": "a calculated one from the Materials Project"}, "values": {"highest_mode_slope_cm-1_per_GPa": 3.0, "highest_mode_gruneisen_parameter": 0.35, "least_gruneisen_parameter_of_modes_from_50_cm-1": -1.11, "modes": [{"frequency_cm-1": -22, "symmetry": "A2", "allowed_in": "neither Raman nor infrared", "gruneisen_parameter": null, "slope_cm-1_per_GPa": null, "kinetic_energy_and_motion": "O 100%"}, {"frequency_cm-1": -16, "symmetry": "B2", "allowed_in": "neither Raman nor infrared", "gruneisen_parameter": null, "slope_cm-1_per_GPa": null, "kinetic_energy_and_motion": "O 100%"}, {"frequency_cm-1": 34, "symmetry": "E2", "allowed_in": "Raman", "gruneisen_parameter": null, "slope_cm-1_per_GPa": null, "kinetic_energy_and_motion": "Ba 48%, Nb 27%, O 26%"}, {"frequency_cm-1": 51, "symmetry": "E2", "allowed_in": "Raman", "gruneisen_parameter": 3.3, "slope_cm-1_per_GPa": 1.7, "kinetic_energy_and_motion": "Ba 81%"}, {"frequency_cm-1": 67, "symmetry": "B1", "allowed_in": "neither Raman nor infrared", "gruneisen_parameter": 2.4, "slope_cm-1_per_GPa": 1.7, "kinetic_energy_and_motion": "Ba 69%, Nb 20%"}, {"frequency_cm-1": 69, "symmetry": "E1", "allowed_in": "Raman and infrared", "gruneisen_parameter": 5.9, "slope_cm-1_per_GPa": 4.2, "kinetic_energy_and_motion": "Ba 76%, O 17%"}, {"frequency_cm-1": 73, "symmetry": "B1", "allowed_in": "neither Raman nor infrared", "gruneisen_parameter": 3.8, "slope_cm-1_per_GPa": 2.9, "kinetic_energy_and_motion": "Ba 93%"}, {"frequency_cm-1": 78, "symmetry": "E1", "allowed_in": "Raman and infrared", "gruneisen_parameter": 2.8, "slope_cm-1_per_GPa": 2.2, "kinetic_energy_and_motion": "Ba 77%"}, {"frequency_cm-1": 87, "symmetry": "A1", "allowed_in": "Raman and infrared", "gruneisen_parameter": 2.7, "slope_cm-1_per_GPa": 2.4, "kinetic_energy_and_motion": "Ba 98%"}, {"frequency_cm-1": 90, "symmetry": "E2", "allowed_in": "Raman", "gruneisen_parameter": 3.5, "slope_cm-1_per_GPa": 3.2, "kinetic_energy_and_motion": "Ba 86%"}, {"frequency_cm-1": 94, "symmetry": "B1", "allowed_in": "neither Raman nor infrared", "gruneisen_parameter": 3.0, "slope_cm-1_per_GPa": 2.8, "kinetic_energy_and_motion": "Ba 94%"}, {"frequency_cm-1": 96, "symmetry": "A1", "allowed_in": "Raman and infrared", "gruneisen_parameter": 2.8, "slope_cm-1_per_GPa": 2.8, "kinetic_energy_and_motion": "Ba 95%"}, {"frequency_cm-1": 98, "symmetry": "E2", "allowed_in": "Raman", "gruneisen_parameter": 3.9, "slope_cm-1_per_GPa": 3.9, "kinetic_energy_and_motion": "Ba 63%, O 27%"}, {"frequency_cm-1": 98, "symmetry": "A2", "allowed_in": "neither Raman nor infrared", "gruneisen_parameter": 3.8, "slope_cm-1_per_GPa": 3.8, "kinetic_energy_and_motion": "O 100%"}, {"frequency_cm-1": 100, "symmetry": "B2", "allowed_in": "neither Raman nor infrared", "gruneisen_parameter": 4.2, "slope_cm-1_per_GPa": 4.3, "kinetic_energy_and_motion": "O 100%"}, {"frequency_cm-1": 103, "symmetry": "E1", "allowed_in": "Raman and infrared", "gruneisen_parameter": 3.4, "slope_cm-1_per_GPa": 3.5, "kinetic_energy_and_motion": "Ba 77%, O 19%"}, {"frequency_cm-1": 107, "symmetry": "A1", "allowed_in": "Raman and infrared", "gruneisen_parameter": 2.9, "slope_cm-1_per_GPa": 3.1, "kinetic_energy_and_motion": "Ba 87%"}, {"frequency_cm-1": 108, "symmetry": "B1", "allowed_in": "neither Raman nor infrared", "gruneisen_parameter": 1.8, "slope_cm-1_per_GPa": 2.0, "kinetic_energy_and_motion": "Ba 86%"}, {"frequency_cm-1": 113, "symmetry": "E2", "allowed_in": "Raman", "gruneisen_parameter": 2.4, "slope_cm-1_per_GPa": 2.8, "kinetic_energy_and_motion": "O 83%"}, {"frequency_cm-1": 118, "symmetry": "E1", "allowed_in": "Raman and infrared", "gruneisen_parameter": 4.1, "slope_cm-1_per_GPa": 5.0, "kinetic_energy_and_motion": "O 69%, Ba 28%"}, {"frequency_cm-1": 118, "symmetry": "E2", "allowed_in": "Raman", "gruneisen_parameter": 2.7, "slope_cm-1_per_GPa": 3.2, "kinetic_energy_and_motion": "O 64%, Ba 33%"}, {"frequency_cm-1": 119, "symmetry": "E1", "allowed_in": "Raman and infrared", "gruneisen_parameter": 1.5, "slope_cm-1_per_GPa": 1.8, "kinetic_energy_and_motion": "O 83%, Ba 15%"}, {"frequency_cm-1": 125, "symmetry": "A1", "allowed_in": "Raman and infrared", "gruneisen_parameter": 2.3, "slope_cm-1_per_GPa": 3.0, "kinetic_energy_and_motion": "Ba 55%, Nb 28%, O 17%"}, {"frequency_cm-1": 128, "symmetry": "B1", "allowed_in": "neither Raman nor infrared", "gruneisen_parameter": 1.8, "slope_cm-1_per_GPa": 2.3, "kinetic_energy_and_motion": "Nb 48%, Ba 43%"}, {"frequency_cm-1": 140, "symmetry": "E1", "allowed_in": "Raman and infrared", "gruneisen_parameter": 1.8, "slope_cm-1_per_GPa": 2.6, "kinetic_energy_and_motion": "Ba 40%, Nb 37%, O 23%"}, {"frequency_cm-1": 142, "symmetry": "E2", "allowed_in": "Raman", "gruneisen_parameter": 1.5, "slope_cm-1_per_GPa": 2.1, "kinetic_energy_and_motion": "Nb 44%, Ba 40%, O 16%"}, {"frequency_cm-1": 153, "symmetry": "E2", "allowed_in": "Raman", "gruneisen_parameter": 2.1, "slope_cm-1_per_GPa": 3.2, "kinetic_energy_and_motion": "Nb 41%, O 32%, Ba 27%"}, {"frequency_cm-1": 154, "symmetry": "E1", "allowed_in": "Raman and infrared", "gruneisen_parameter": 2.0, "slope_cm-1_per_GPa": 3.2, "kinetic_energy_and_motion": "Nb 42%, O 32%, Ba 26%"}, {"frequency_cm-1": 155, "symmetry": "B1", "allowed_in": "neither Raman nor infrared", "gruneisen_parameter": 2.4, "slope_cm-1_per_GPa": 3.8, "kinetic_energy_and_motion": "Nb 69%, O 25%"}, {"frequency_cm-1": 160, "symmetry": "A1", "allowed_in": "Raman and infrared", "gruneisen_parameter": 3.3, "slope_cm-1_per_GPa": 5.5, "kinetic_energy_and_motion": "Nb 76%, O 16%"}, {"frequency_cm-1": 161, "symmetry": "E1", "allowed_in": "Raman and infrared", "gruneisen_parameter": -0.1, "slope_cm-1_per_GPa": -0.2, "kinetic_energy_and_motion": "O 76%, Nb 23%"}, {"frequency_cm-1": 167, "symmetry": "E2", "allowed_in": "Raman", "gruneisen_parameter": 0.5, "slope_cm-1_per_GPa": 0.8, "kinetic_energy_and_motion": "O 80%, Nb 18%"}, {"frequency_cm-1": 183, "symmetry": "A1", "allowed_in": "Raman and infrared", "gruneisen_parameter": 2.13, "slope_cm-1_per_GPa": 4.0, "kinetic_energy_and_motion": "Nb 67%, O 31%"}, {"frequency_cm-1": 188, "symmetry": "B1", "allowed_in": "neither Raman nor infrared", "gruneisen_parameter": 2.32, "slope_cm-1_per_GPa": 4.5, "kinetic_energy_and_motion": "Nb 48%, O 47%"}, {"frequency_cm-1": 192, "symmetry": "E1", "allowed_in": "Raman and infrared", "gruneisen_parameter": 2.45, "slope_cm-1_per_GPa": 4.8, "kinetic_energy_and_motion": "Nb 81%"}, {"frequency_cm-1": 192, "symmetry": "E2", "allowed_in": "Raman", "gruneisen_parameter": 2.45, "slope_cm-1_per_GPa": 4.8, "kinetic_energy_and_motion": "Nb 80%, O 17%"}, {"frequency_cm-1": 198, "symmetry": "B2", "allowed_in": "neither Raman nor infrared", "gruneisen_parameter": 0.53, "slope_cm-1_per_GPa": 1.1, "kinetic_energy_and_motion": "O 100%"}, {"frequency_cm-1": 199, "symmetry": "A2", "allowed_in": "neither Raman nor infrared", "gruneisen_parameter": 0.6, "slope_cm-1_per_GPa": 1.2, "kinetic_energy_and_motion": "O 100%"}, {"frequency_cm-1": 230, "symmetry": "B1", "allowed_in": "neither Raman nor infrared", "gruneisen_parameter": -0.09, "slope_cm-1_per_GPa": -0.2, "kinetic_energy_and_motion": "Nb 65%, O 33%"}, {"frequency_cm-1": 231, "symmetry": "E2", "allowed_in": "Raman", "gruneisen_parameter": 0.72, "slope_cm-1_per_GPa": 1.7, "kinetic_energy_and_motion": "O 87%"}, {"frequency_cm-1": 232, "symmetry": "A1", "allowed_in": "Raman and infrared", "gruneisen_parameter": -0.05, "slope_cm-1_per_GPa": -0.1, "kinetic_energy_and_motion": "Nb 69%, O 31%"}, {"frequency_cm-1": 234, "symmetry": "E1", "allowed_in": "Raman and infrared", "gruneisen_parameter": 0.62, "slope_cm-1_per_GPa": 1.5, "kinetic_energy_and_motion": "O 79%, Nb 20%"}, {"frequency_cm-1": 235, "symmetry": "E1", "allowed_in": "Raman and infrared", "gruneisen_parameter": 0.24, "slope_cm-1_per_GPa": 0.6, "kinetic_energy_and_motion": "O 94%"}, {"frequency_cm-1": 238, "symmetry": "E2", "allowed_in": "Raman", "gruneisen_parameter": 0.02, "slope_cm-1_per_GPa": 0.1, "kinetic_energy_and_motion": "O 89%"}, {"frequency_cm-1": 256, "symmetry": "A2", "allowed_in": "neither Raman nor infrared", "gruneisen_parameter": 0.45, "slope_cm-1_per_GPa": 1.2, "kinetic_energy_and_motion": "O 100%"}, {"frequency_cm-1": 256, "symmetry": "B2", "allowed_in": "neither Raman nor infrared", "gruneisen_parameter": 0.46, "slope_cm-1_per_GPa": 1.2, "kinetic_energy_and_motion": "O 100%"}, {"frequency_cm-1": 299, "symmetry": "E2", "allowed_in": "Raman", "gruneisen_parameter": 0.2, "slope_cm-1_per_GPa": 0.6, "kinetic_energy_and_motion": "O 90%"}, {"frequency_cm-1": 304, "symmetry": "E1", "allowed_in": "Raman and infrared", "gruneisen_parameter": 0.13, "slope_cm-1_per_GPa": 0.4, "kinetic_energy_and_motion": "O 92%"}, {"frequency_cm-1": 340, "symmetry": "E1", "allowed_in": "Raman and infrared", "gruneisen_parameter": 0.56, "slope_cm-1_per_GPa": 1.9, "kinetic_energy_and_motion": "O 98%"}, {"frequency_cm-1": 343, "symmetry": "B1", "allowed_in": "neither Raman nor infrared", "gruneisen_parameter": 0.13, "slope_cm-1_per_GPa": 0.4, "kinetic_energy_and_motion": "O 82%, Nb 17%"}, {"frequency_cm-1": 343, "symmetry": "E2", "allowed_in": "Raman", "gruneisen_parameter": 0.52, "slope_cm-1_per_GPa": 1.8, "kinetic_energy_and_motion": "O 98%"}, {"frequency_cm-1": 371, "symmetry": "A1", "allowed_in": "Raman and infrared", "gruneisen_parameter": 0.13, "slope_cm-1_per_GPa": 0.5, "kinetic_energy_and_motion": "O 90%"}, {"frequency_cm-1": 379, "symmetry": "A1", "allowed_in": "Raman and infrared", "gruneisen_parameter": 0.39, "slope_cm-1_per_GPa": 1.5, "kinetic_energy_and_motion": "O 95%"}, {"frequency_cm-1": 388, "symmetry": "B1", "allowed_in": "neither Raman nor infrared", "gruneisen_parameter": 0.45, "slope_cm-1_per_GPa": 1.8, "kinetic_energy_and_motion": "O 96%"}, {"frequency_cm-1": 393, "symmetry": "A1", "allowed_in": "Raman and infrared", "gruneisen_parameter": 0.56, "slope_cm-1_per_GPa": 2.2, "kinetic_energy_and_motion": "O 99%"}, {"frequency_cm-1": 393, "symmetry": "E2", "allowed_in": "Raman", "gruneisen_parameter": 0.57, "slope_cm-1_per_GPa": 2.3, "kinetic_energy_and_motion": "O 100%"}, {"frequency_cm-1": 393, "symmetry": "E1", "allowed_in": "Raman and infrared", "gruneisen_parameter": 0.56, "slope_cm-1_per_GPa": 2.3, "kinetic_energy_and_motion": "O 100%"}, {"frequency_cm-1": 396, "symmetry": "B1", "allowed_in": "neither Raman nor infrared", "gruneisen_parameter": 0.49, "slope_cm-1_per_GPa": 2.0, "kinetic_energy_and_motion": "O 99%"}, {"frequency_cm-1": 466, "symmetry": "B1", "allowed_in": "neither Raman nor infrared", "gruneisen_parameter": 1.46, "slope_cm-1_per_GPa": 7.0, "kinetic_energy_and_motion": "O 100%; stretches Nb–O"}, {"frequency_cm-1": 468, "symmetry": "A1", "allowed_in": "Raman and infrared", "gruneisen_parameter": 1.48, "slope_cm-1_per_GPa": 7.1, "kinetic_energy_and_motion": "O 100%; stretches Nb–O"}, {"frequency_cm-1": 486, "symmetry": "E1", "allowed_in": "Raman and infrared", "gruneisen_parameter": 1.41, "slope_cm-1_per_GPa": 7.0, "kinetic_energy_and_motion": "O 100%; stretches Nb–O"}, {"frequency_cm-1": 486, "symmetry": "E2", "allowed_in": "Raman", "gruneisen_parameter": 1.42, "slope_cm-1_per_GPa": 7.1, "kinetic_energy_and_motion": "O 100%; stretches Nb–O"}, {"frequency_cm-1": 503, "symmetry": "E1", "allowed_in": "Raman and infrared", "gruneisen_parameter": 1.22, "slope_cm-1_per_GPa": 6.3, "kinetic_energy_and_motion": "O 100%; stretches Nb–O"}, {"frequency_cm-1": 503, "symmetry": "E2", "allowed_in": "Raman", "gruneisen_parameter": 1.21, "slope_cm-1_per_GPa": 6.2, "kinetic_energy_and_motion": "O 100%; stretches Nb–O"}, {"frequency_cm-1": 614, "symmetry": "E1", "allowed_in": "Raman and infrared", "gruneisen_parameter": -0.98, "slope_cm-1_per_GPa": -6.2, "kinetic_energy_and_motion": "O 91%; stretches Nb–O"}, {"frequency_cm-1": 615, "symmetry": "E2", "allowed_in": "Raman", "gruneisen_parameter": -1.11, "slope_cm-1_per_GPa": -7.0, "kinetic_energy_and_motion": "O 91%; stretches Nb–O"}, {"frequency_cm-1": 639, "symmetry": "E2", "allowed_in": "Raman", "gruneisen_parameter": 0.52, "slope_cm-1_per_GPa": 3.4, "kinetic_energy_and_motion": "O 86%; stretches Nb–O"}, {"frequency_cm-1": 642, "symmetry": "E1", "allowed_in": "Raman and infrared", "gruneisen_parameter": 0.42, "slope_cm-1_per_GPa": 2.7, "kinetic_energy_and_motion": "O 86%; stretches Nb–O"}, {"frequency_cm-1": 694, "symmetry": "B1", "allowed_in": "neither Raman nor infrared", "gruneisen_parameter": 0.78, "slope_cm-1_per_GPa": 5.5, "kinetic_energy_and_motion": "O 98%; stretches Nb–O"}, {"frequency_cm-1": 697, "symmetry": "A1", "allowed_in": "Raman and infrared", "gruneisen_parameter": 0.69, "slope_cm-1_per_GPa": 4.9, "kinetic_energy_and_motion": "O 98%; stretches Nb–O"}, {"frequency_cm-1": 803, "symmetry": "A1", "allowed_in": "Raman and infrared", "gruneisen_parameter": 0.26, "slope_cm-1_per_GPa": 2.2, "kinetic_energy_and_motion": "O 96%; stretches Nb–O"}, {"frequency_cm-1": 810, "symmetry": "B1", "allowed_in": "neither Raman nor infrared", "gruneisen_parameter": 0.19, "slope_cm-1_per_GPa": 1.6, "kinetic_energy_and_motion": "O 96%; stretches Nb–O"}, {"frequency_cm-1": 817, "symmetry": "B1", "allowed_in": "neither Raman nor infrared", "gruneisen_parameter": 0.42, "slope_cm-1_per_GPa": 3.5, "kinetic_energy_and_motion": "O 97%; stretches Nb–O"}, {"frequency_cm-1": 821, "symmetry": "A1", "allowed_in": "Raman and infrared", "gruneisen_parameter": 0.35, "slope_cm-1_per_GPa": 3.0, "kinetic_energy_and_motion": "O 97%; stretches Nb–O"}], "bulk_modulus_GPa": 98, "percent_change_of_axes_for_1_percent_of_volume": {"a": 0.28, "c": 0.43}}, "ground_state": {"method": "r²SCAN", "program": "dft", "energy_above_hull_meV_per_atom": 84, "magnetic_order": "ferromagnetic", "kind_of_order_is_decided_in_this_method": false}, "notes_on_the_results": {"notes": ["If it's really a metal, free electrons largely hide the infrared lines.", "The lowest frequency is too near zero to tell whether the crystal would distort, since for such a vibration a real one under 60 cm⁻¹ can't be told from an imaginary one.", "Its harmonic spectrum, by frozen waves, has a mode of 31i cm⁻¹ at Γ, so the crystal may distort at 0 K, and all of this is for the undistorted structure. r²SCAN can invent an imaginary mode in a magnetic metal: in our test it gave a stable ferromagnet (hcp Co) a large one, in two programs.", "The remaining notes are on the crystal's structure and ground state.", "The magnetic order is undecided, since a rougher run with opposed spins, which are slight within the atomic spheres, ended near or below parallel spins and wasn't followed up.", "The ground state's Fermi level lies about 0.2 eV below a gap of about 3.3 eV, with 2 holes between them for every 38 atoms. The crystal's carriers and moments are those of holes in its anions' p bands. A functional without exact exchange spreads such holes too far, and so can a hybrid on the same symmetric structure. A real crystal would probably trap them, on single anions or in bonds between two, and not be a magnetic metal."]}, "run_times": {"this_property": ["r²SCAN relaxation in a fixed cell, 5 runs (38 atoms, 243 k-points, spin-polarised): from 3.3 min (3 steps) to 4.8 min (7 steps) on 16 vCPUs (AMD EPYC), summing to 21 min.", "r²SCAN finite-difference Γ-point phonons with their ground state, 3 runs (38 atoms, 243 k-points, spin-polarised): 4.5 to 6.4 h each on 16 vCPUs (Intel Xeon), summing to 15 h.", "Together these used 253 vCPU-hours."]}}